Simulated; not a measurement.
{"material": "amorphous Al₀.₈Hf₀.₂O₁.₆ on monolayer WS₂", "family": "amorphous insulators on monolayer channels", "design": {"channel": "WS2", "host": "Al", "guest": "Hf", "share": 0.2, "nitrogen": 0}, "what": "one cell of amorphous Al₀.₈Hf₀.₂O₁.₆", "formula": "Al36Hf9O72", "method": "Quenched from the melt with the learned potential PET-MAD, which also gave the vibrations, and relaxed with its cell in r²SCAN (our DFT code). The gap with vibrations is from one snapshot, so its difference from the gap at rest is noisy. A gap is at Γ. It passes over one filled level for every 20 anions, and up to as many empty ones that are spread over fewer than ten atoms. Our DFT code is version 0.2.0, and VASP is version 6.6.1, in our patched build r10. PET-MAD gives forces in two ways, as the gradient of its energy and by a quicker direct prediction, which needn't agree with it. This cell was quenched with the gradient, and the glasses in the method's own check against measurements with the direct forces. The optical permittivity is from r²SCAN in VASP.", "check_against_measurements": {"summary": "This method failed its check, against 20 barriers for holes by photoemission on MoS₂ and WS₂ of one or more layers. A change of insulator was 1.31 eV off (root mean square), where 0.5 was allowed and predicting no change gives 1.28. The values were 1.0 eV off, and the worst, one each of TiO₂ and ZnO, 2.5 eV. Three changes of channel on silica were 0.95 eV off, against 0.57. Six conduction edges by internal photoemission were from 0.4 eV too low to 1.4 eV too high. These figures are from before hydrogen was tethered to the anions in the melt. The channel's gap, which the barrier for electrons subtracts, is unchecked, as are the density, the permittivity and the bonds.", "properties": {}}, "caveats": ["By our own rule, a cell is partly crystallised if its cations' strongest Bragg peak is over half a perfect crystal's. Glassy ones have 0.15 to 0.4 of it, and some lie between.", "The hybrid's gaps of these glasses can miss those of real films by about 2 eV either way. Silica's is 9.9 eV against a measured 8.9 (Afanas'ev and Stesmans, 2000)."], "quench_ps": 13.8, "partly_crystallised": false, "density_g_cm3": 4.681, "optical_permittivity_zz": 3.151, "gap_ev": {"r2scan": 4.608, "hse06": 5.669, "dielectric_dependent_pbe0": 7.086, "dielectric_dependent_pbe0_with_vibrations": 6.976}, "cations": {"Al": {"anions_around": 4.556, "median_bond_angstrom": 1.805}, "Hf": {"anions_around": 6.333, "median_bond_angstrom": 2.111}}, "largest_force_left_ev_angstrom": 0.032, "structure_from_learned_potential": {"lattice_angstrom": [[11.014, 0.0, 0.0], [0.0, 11.014, 0.0], [0.0, 0.0, 11.014]], "sites_fractional": [["O", 0.8337, 0.4708, 0.7193], ["Al", 0.8588, 0.4116, 0.2112], ["O", 0.35, 0.2784, 0.2352], ["O", 0.2454, 0.51, 0.2516], ["Al", 0.6345, 0.3145, 0.3127], ["O", 0.9852, 0.4967, 0.2602], ["Al", 0.9449, 0.5922, 0.7491], ["O", 0.3783, 0.1724, 0.7763], ["O", 0.8531, 0.2727, 0.1299], ["Al", 0.0823, 0.7097, 0.9367], ["O", 0.684, 0.289, 0.9253], ["O", 0.7795, 0.3822, 0.3432], ["O", 0.6506, 0.0361, 0.056], ["O", 0.382, 0.0489, 0.23], ["O", 0.34, 0.7794, 0.1903], ["O", 0.8972, 0.9703, 0.7537], ["O", 0.9804, 0.1632, 0.3209], ["O", 0.9475, 0.3692, 0.913], ["Al", 0.2026, 0.639, 0.6733], ["Al", 0.0047, 0.2265, 0.4705], ["O", 0.6098, 0.3066, 0.4697], ["O", 0.0676, 0.4607, 0.7439], ["O", 0.4962, 0.8962, 0.4585], ["O", 0.2978, 0.7619, 0.6916], ["O", 0.3791, 0.183, 0.4961], ["Al", 0.7242, 0.6617, 0.4032], ["Hf", 0.2891, 0.1523, 0.9321], ["O", 0.7253, 0.5608, 0.5255], ["Al", 0.4674, 0.5573, 0.7518], ["Al", 0.1222, 0.4113, 0.2524], ["O", 0.0964, 0.7844, 0.5057], ["Al", 0.3783, 0.8462, 0.5729], ["O", 0.5926, 0.6602, 0.3219], ["Al", 0.8134, 0.3499, 0.9955], ["Al", 0.9799, 0.6589, 0.2517], ["O", 0.9469, 0.1952, 0.746], ["O", 0.3056, 0.5257, 0.7309], ["Al", 0.8719, 0.047, 0.37], ["O", 0.5983, 0.8816, 0.2001], ["Hf", 0.2733, 0.148, 0.3491], ["O", 0.7265, 0.7917, 0.5029], ["O", 0.1306, 0.7025, 0.2668], ["O", 0.6063, 0.1751, 0.2376], ["Al", 0.6829, 0.0272, 0.212], ["O", 0.7132, 0.8095, 0.7612], ["Al", 0.4602, 0.1774, 0.1699], ["O", 0.5492, 0.4107, 0.2285], ["Al", 0.647, 0.9298, 0.4833], ["O", 0.5037, 0.3946, 0.6774], ["Al", 0.6202, 0.3635, 0.7896], ["Al", 0.2547, 0.641, 0.1271], ["O", 0.0879, 0.6769, 0.7779], ["O", 0.0575, 0.9429, 0.1428], ["O", 0.9521, 0.9348, 0.4518], ["O", 0.399, 0.552, 0.1053], ["Al", 0.7963, 0.6529, 0.0274], ["Al", 0.2156, 0.4, 0.7601], ["O", 0.8862, 0.7018, 0.6421], ["O", 0.7156, 0.2821, 0.6848], ["O", 0.3126, 0.9726, 0.9683], ["O", 0.5612, 0.4866, 0.8758], ["O", 0.4509, 0.915, 0.7072], ["Al", 0.947, 0.3539, 0.7396], ["Hf", 0.3673, 0.8281, 0.8577], ["O", 0.2083, 0.3315, 0.9043], ["O", 0.9491, 0.0882, 0.9753], ["O", 0.1935, 0.9826, 0.3301], ["Hf", 0.2666, 0.1242, 0.6449], ["O", 0.261, 0.96, 0.5626], ["O", 0.1453, 0.3234, 0.3879], ["Al", 0.0033, 0.0665, 0.8293], ["Al", 0.6297, 0.8629, 0.0383], ["Al", 0.9288, 0.7817, 0.5055], ["O", 0.9532, 0.3547, 0.555], ["O", 0.34, 0.7431, 0.4415], ["O", 0.8559, 0.1499, 0.509], ["O", 0.2205, 0.7633, 0.0058], ["O", 0.8022, 0.4929, 0.0795], ["O", 0.177, 0.5661, 0.523], ["Al", 0.4669, 0.3272, 0.5331], ["Al", 0.1935, 0.6912, 0.4158], ["Al", 0.5139, 0.5872, 0.9973], ["Hf", 0.4758, 0.7905, 0.3082], ["O", 0.1906, 0.1234, 0.099], ["O", 0.5541, 0.6543, 0.6644], ["O", 0.121, 0.1208, 0.5123], ["Hf", 0.2362, 0.9341, 0.1387], ["O", 0.9989, 0.8489, 0.9297], ["O", 0.6544, 0.0769, 0.8178], ["O", 0.0837, 0.3274, 0.1247], ["O", 0.8833, 0.6887, 0.3751], ["O", 0.3792, 0.4229, 0.4367], ["O", 0.1168, 0.5643, 0.0215], ["O", 0.1605, 0.0848, 0.7991], ["Al", 0.1201, 0.9502, 0.4721], ["Al", 0.601, 0.9315, 0.7648], ["Al", 0.9201, 0.892, 0.0764], ["Al", 0.8554, 0.8318, 0.8399], ["O", 0.6363, 0.6841, 0.0391], ["O", 0.4611, 0.1878, 0.0097], ["O", 0.5335, 0.8814, 0.9129], ["O", 0.8794, 0.6569, 0.8858], ["O", 0.4249, 0.6618, 0.8853], ["O", 0.7146, 0.0127, 0.3711], ["O", 0.2293, 0.3168, 0.625], ["Al", 0.3969, 0.4415, 0.246], ["Al", 0.0881, 0.4082, 0.9854], ["O", 0.9062, 0.7246, 0.1286], ["O", 0.851, 0.0076, 0.1966], ["Al", 0.7063, 0.6956, 0.6427], ["Hf", 0.7886, 0.111, 0.6794], ["Al", 0.2303, 0.4167, 0.4949], ["Al", 0.6111, 0.1442, 0.9525], ["Hf", 0.7719, 0.3894, 0.5397], ["Hf", 0.0049, 0.1388, 0.1348], ["O", 0.7843, 0.8542, 0.9904], ["O", 0.6632, 0.9967, 0.6192]]}, "structure_after_r2scan": {"lattice_angstrom": [[10.948, -0.012, 0.175], [-0.012, 10.981, 0.122], [0.175, 0.122, 11.009]], "sites_fractional": [["O", 0.8157, 0.4614, 0.7398], ["Al", 0.8654, 0.411, 0.2077], ["O", 0.3484, 0.2825, 0.235], ["O", 0.2463, 0.5124, 0.2564], ["Al", 0.6348, 0.3122, 0.3086], ["O", 0.9858, 0.5, 0.2612], ["Al", 0.9407, 0.5873, 0.7545], ["O", 0.3793, 0.1744, 0.7707], ["O", 0.8503, 0.271, 0.1302], ["Al", 0.0844, 0.7063, 0.9385], ["O", 0.6892, 0.2915, 0.9201], ["O", 0.7816, 0.3768, 0.3394], ["O", 0.6496, 0.0395, 0.0543], ["O", 0.3801, 0.053, 0.2292], ["O", 0.3467, 0.7821, 0.1892], ["O", 0.9001, 0.9637, 0.7497], ["O", 0.9865, 0.1637, 0.3201], ["O", 0.9497, 0.3612, 0.9159], ["Al", 0.2023, 0.6383, 0.6738], ["Al", 0.0054, 0.2282, 0.4705], ["O", 0.6074, 0.3014, 0.4659], ["O", 0.0586, 0.4581, 0.7386], ["O", 0.4982, 0.8924, 0.4589], ["O", 0.2943, 0.7628, 0.6948], ["O", 0.3785, 0.1882, 0.4947], ["Al", 0.7272, 0.6592, 0.4064], ["Hf", 0.2906, 0.1528, 0.9296], ["O", 0.7282, 0.5551, 0.5285], ["Al", 0.469, 0.5565, 0.75], ["Al", 0.1228, 0.4138, 0.2535], ["O", 0.0932, 0.7855, 0.5058], ["Al", 0.3786, 0.8456, 0.5748], ["O", 0.5972, 0.6574, 0.3259], ["Al", 0.811, 0.3514, 0.9973], ["Al", 0.982, 0.6631, 0.2481], ["O", 0.9436, 0.1889, 0.7502], ["O", 0.3052, 0.5233, 0.7294], ["Al", 0.871, 0.0499, 0.3696], ["O", 0.6023, 0.8827, 0.2028], ["Hf", 0.272, 0.1496, 0.3525], ["O", 0.7302, 0.7899, 0.5038], ["O", 0.1339, 0.7059, 0.2648], ["O", 0.6037, 0.1757, 0.2346], ["Al", 0.683, 0.0302, 0.2108], ["O", 0.7116, 0.806, 0.7632], ["Al", 0.4593, 0.1822, 0.1665], ["O", 0.5523, 0.4111, 0.2246], ["Al", 0.6478, 0.928, 0.4836], ["O", 0.5187, 0.4047, 0.6747], ["Al", 0.65, 0.3844, 0.783], ["Al", 0.26, 0.6459, 0.133], ["O", 0.0854, 0.6703, 0.7809], ["O", 0.0583, 0.9394, 0.1424], ["O", 0.9481, 0.9375, 0.4561], ["O", 0.4015, 0.5543, 0.1071], ["Al", 0.7951, 0.6556, 0.0321], ["Al", 0.2094, 0.3992, 0.7577], ["O", 0.8841, 0.6935, 0.6429], ["O", 0.7167, 0.2747, 0.6787], ["O", 0.3124, 0.9734, 0.9696], ["O", 0.5717, 0.4951, 0.8727], ["O", 0.4483, 0.9169, 0.7081], ["Al", 0.9395, 0.3476, 0.7409], ["Hf", 0.364, 0.8263, 0.8608], ["O", 0.2054, 0.3315, 0.903], ["O", 0.9462, 0.0702, 0.9801], ["O", 0.189, 0.9853, 0.3309], ["Hf", 0.2679, 0.122, 0.645], ["O", 0.2614, 0.9603, 0.5594], ["O", 0.1439, 0.3254, 0.3907], ["Al", 0.0021, 0.0568, 0.8308], ["Al", 0.6295, 0.8669, 0.0384], ["Al", 0.9246, 0.7812, 0.5057], ["O", 0.9493, 0.3536, 0.5589], ["O", 0.3378, 0.7439, 0.4424], ["O", 0.8534, 0.1544, 0.5044], ["O", 0.2221, 0.7592, 0.007], ["O", 0.804, 0.4935, 0.0803], ["O", 0.1761, 0.567, 0.5245], ["Al", 0.468, 0.3323, 0.5375], ["Al", 0.1912, 0.6931, 0.4156], ["Al", 0.5168, 0.5895, 0.9941], ["Hf", 0.4788, 0.7865, 0.3103], ["O", 0.1891, 0.1269, 0.0964], ["O", 0.5491, 0.6619, 0.658], ["O", 0.1193, 0.1209, 0.5156], ["Hf", 0.2368, 0.9371, 0.1438], ["O", 0.0029, 0.8463, 0.9229], ["O", 0.6558, 0.0725, 0.8173], ["O", 0.0795, 0.3295, 0.1301], ["O", 0.8865, 0.6906, 0.375], ["O", 0.3818, 0.4271, 0.4369], ["O", 0.1104, 0.5614, 0.0215], ["O", 0.1599, 0.0836, 0.8015], ["Al", 0.1171, 0.9514, 0.4756], ["Al", 0.5988, 0.9287, 0.7656], ["Al", 0.924, 0.9032, 0.0641], ["Al", 0.855, 0.8261, 0.8383], ["O", 0.6348, 0.6869, 0.0423], ["O", 0.4608, 0.1914, 0.0061], ["O", 0.5303, 0.8791, 0.9159], ["O", 0.8717, 0.6562, 0.8861], ["O", 0.4229, 0.6586, 0.8834], ["O", 0.7125, 0.0173, 0.3711], ["O", 0.2274, 0.3166, 0.6248], ["Al", 0.3996, 0.4436, 0.2474], ["Al", 0.086, 0.4071, 0.9873], ["O", 0.9078, 0.7257, 0.1253], ["O", 0.8519, 0.0136, 0.1977], ["Al", 0.7052, 0.6946, 0.6456], ["Hf", 0.7895, 0.1054, 0.6781], ["Al", 0.23, 0.4182, 0.4939], ["Al", 0.6118, 0.1478, 0.9474], ["Hf", 0.7683, 0.3806, 0.531], ["Hf", 0.0028, 0.14, 0.1344], ["O", 0.7856, 0.8567, 0.9889], ["O", 0.6645, 0.9921, 0.6187]]}, "run_times": ["r²SCAN and HSE06 on the channel in our DFT code, 2 runs (3 to 12 atoms): 22 to 28 s each on 16 vCPUs (AMD EPYC, Intel Xeon).", "melt and quench of the film with PET-MAD, 16 runs (142 atoms): 1,001 to 2,588 s each on 4 vCPUs (AMD EPYC, Intel Xeon).", "relaxation of the sheet on the film with PET-MAD and D3, 16 runs (178 atoms): 310 to 1,304 s each on 4 vCPUs (AMD EPYC, Intel Xeon).", "r²SCAN+rVV10 relaxation of the stack in our DFT code, 16 runs (178 atoms): 63 to 173 s each on 16 vCPUs (AMD EPYC, Intel Xeon).", "melt, quench and vibrations of the glass with PET-MAD, on its energy's gradient, 6 runs (117 atoms): 4,605 to 6,360 s each on 4 vCPUs (AMD EPYC).", "r²SCAN relaxation of the glass in our DFT code, 6 runs (117 atoms): 74 to 332 s each on 16 vCPUs (AMD EPYC).", "levels of the glass in our DFT code, once with HSE06 and twice with dielectric-dependent PBE0, 6 runs (117 atoms): 200 to 386 s each on 16 vCPUs (AMD EPYC)."]}